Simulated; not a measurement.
{"subject": "Segregation of Si in place of Al to the Σ5 (210)[001] symmetric tilt boundary of Al3Sc (L12)", "series": ["Guests in place of Al at the Σ5 (210)[001] symmetric tilt boundary of Al3Sc (L12), in which the guest changes", "Si in place of Al at the grain boundaries of Al3Sc (L12), in which the boundary changes"], "method": "Plane-wave PAW r²SCAN, at a cutoff of 330 eV, with no spin–orbit coupling, zero-point energy or entropy. The periodic cell has 168 sites and one guest for every 1.12 nm² of the boundary, 9.1 Å from its images. Its size is fixed, and its second boundary, whose atoms are held, is 13.2 Å away. The learned potential PET-MAD proposed forms at the boundary from 52 starts. r²SCAN relaxed 6 of those forms, mostly the likeliest to be lowest. The perfect crystal, in a cell of 108 sites, was searched likewise. Throughout, the perfect crystal included, the guest replaces one Al atom. It may prefer another sort of site, which isn't compared here. A guest beside a vacancy wasn't tried, and a large one may lie lower there. Relaxations ran to 0.015 eV/Å, looser than the program's default, on 3 k-points with a Gaussian smearing of 0.25 eV. Each energy is a single point on 18 k-points, at a smearing of 0.15 eV, with a search for lower electronic states, extrapolated to no smearing. In those the program solves a few k-points and interpolates to the rest, which isn't its default, and the search's trials take a coarser mesh. The other cells' meshes are about as dense. The other methods are such single points on r²SCAN's lowest structures, scaled to their own volume of Al3Sc: PBEsol (300 eV, lengths × 0.9961) and RPBE (300 eV, lengths × 1.0128). Neighbours are an element's atoms up to 1.25 times as far as its nearest. A Bader charge is left out where the program warned that the basins are ill-defined. A segregation energy is a form's energy less that of the guest's lowest form in the perfect crystal, so a negative one means that the boundary binds it. Whether the guest would dissolve or precipitate isn't tested.", "known_errors": "In our tests on 6 cases in conducting compounds, twice the area moved the lowest segregation energy by 0.03 eV on average (3% of the mean size, and at most 0.05 eV), and the change in the work of separation by 0.02 eV on average (2% of the mean size, and at most 0.03 eV). Harder searches on other potentials found a form over 0.05 eV lower, in the bulk or at the boundary, in 1 of 20 random cases, and on the faces in 1 of 20. The wider cells were of NiAl, RuAl and TiN, the searches were in those, ZrN and TaN, and neither had a silicide or an antisite.", "lab_check": "Too few measurements could be compared to pass or fail our segregation energies in conducting compounds. Against the only one, a loosely measured free energy in NiAl, r²SCAN bound the guest too strongly, by 438% of the measured size.", "clean_boundary": {"method": "r²SCAN", "crystal": "L12", "sigma": 5, "disorientation_deg": 36.87, "energy_J_m2": 0.9, "excess_volume_A": 0.41, "work_of_separation_J_m2": 2.28, "roomiest_hole_radius_A": 2.34, "roomiest_hole_radius_in_the_bulk_A": 2.04, "repeat_in_coincidence_cells": 1, "found_by": "A search of 1,721 trials on interatomic potentials, ranked by the learned PET-MAD, varied the grains' slide, the boundary's number of atoms and its repeat, at the crystal's composition. r²SCAN relaxed the lowest candidates, and this is the lowest of those that ended soundly, or the simplest that ties with it. Another form lies within 3% of its energy."}, "in_the_perfect_crystal": [{"form": "in place of Al", "r²SCAN": {"site_without_the_guest": {"neighbours": "4 Sc at a mean 2.89 Å and 8 Al at a mean 2.89 Å", "Voronoi_volume_A3": 17.1}, "guest_to_neighbours_A": {"Sc": [2.83, 2.83, 2.83, 2.83], "Al": [2.9, 2.9, 2.9, 2.9, 2.91, 2.91, 2.91, 2.91]}, "guest_Voronoi_volume_A3": 16.8, "largest_move_of_the_host_A": 0.06, "guest_Bader_charge_e": -1.61}}], "at_the_boundary": [{"form": "in place of Al, 2.2 Å from the plane", "such_places_per_nm2": 5.36, "r²SCAN": {"site_without_the_guest": {"neighbours": "6 Al at a mean 2.77 Å and 4 Sc at a mean 2.90 Å", "Voronoi_volume_A3": 17.2}, "guest_to_neighbours_A": {"Al": [2.54, 2.67, 2.68, 2.69, 2.71], "Sc": [2.83, 2.83, 2.84, 2.84]}, "guest_Voronoi_volume_A3": 16.3, "largest_move_of_the_host_A": 0.13, "segregation_energy_eV": -0.52}}, {"form": "in place of Al, 1.3 Å from the plane", "such_places_per_nm2": 5.36, "r²SCAN": {"site_without_the_guest": {"neighbours": "6 Al at a mean 2.77 Å and 4 Sc at a mean 2.91 Å", "Voronoi_volume_A3": 17.1}, "guest_to_neighbours_A": {"Al": [2.52, 2.64, 2.73, 2.76, 2.76], "Sc": [2.79, 2.79, 2.88, 2.89]}, "guest_Voronoi_volume_A3": 16.4, "largest_move_of_the_host_A": 0.09, "guest_Bader_charge_e": -2.25, "segregation_energy_eV": -0.44}}, {"form": "in place of Al, 3.9 Å from the plane", "such_places_per_nm2": 5.36, "r²SCAN": {"site_without_the_guest": {"neighbours": "8 Al at a mean 2.90 Å and 4 Sc at a mean 2.88 Å", "Voronoi_volume_A3": 17.0}, "guest_to_neighbours_A": {"Al": [2.76, 2.85, 2.85, 2.87, 2.87, 3.0, 3.05, 3.05], "Sc": [2.79, 2.8, 2.8, 2.8]}, "guest_Voronoi_volume_A3": 16.7, "largest_move_of_the_host_A": 0.09, "segregation_energy_eV": -0.08}}, {"form": "in place of Al, 0.2 Å from the plane (the roomiest site)", "such_places_per_nm2": 5.36, "r²SCAN": {"site_without_the_guest": {"neighbours": "6 Al at a mean 2.71 Å and 4 Sc at a mean 3.19 Å", "Voronoi_volume_A3": 18.8}, "guest_to_neighbours_A": {"Al": [2.55, 2.58, 2.64, 2.69, 2.7, 2.81], "Sc": [2.99, 3.0, 3.31, 3.32]}, "guest_Voronoi_volume_A3": 18.0, "largest_move_of_the_host_A": 0.12, "segregation_energy_eV": -0.05}}, {"form": "in place of Al, 3.8 Å from the plane (the tightest site)", "such_places_per_nm2": 5.36, "r²SCAN": {"site_without_the_guest": {"neighbours": "8 Al at a mean 2.86 Å and 4 Sc at a mean 2.94 Å", "Voronoi_volume_A3": 16.9}, "guest_to_neighbours_A": {"Al": [2.69, 2.69, 2.91, 2.91, 2.92, 2.92, 2.97, 2.97], "Sc": [2.82, 2.82, 2.88, 2.96]}, "guest_Voronoi_volume_A3": 16.7, "largest_move_of_the_host_A": 0.08, "guest_Bader_charge_e": -1.75, "segregation_energy_eV": 0.01}}, {"form": "in place of Al, 2.9 Å from the plane", "such_places_per_nm2": 5.36, "r²SCAN": {"site_without_the_guest": {"neighbours": "8 Al at a mean 2.88 Å and 4 Sc at a mean 3.00 Å", "Voronoi_volume_A3": 17.5}, "guest_to_neighbours_A": {"Al": [2.68, 2.86, 2.86, 2.9, 2.92, 2.95, 2.95, 3.0], "Sc": [2.86, 2.86, 2.96, 2.97]}, "guest_Voronoi_volume_A3": 17.2, "largest_move_of_the_host_A": 0.1, "guest_Bader_charge_e": -1.61, "segregation_energy_eV": 0.04}}], "lowest_form": {"segregation_energy_eV": {"r²SCAN": -0.52, "PBEsol": -0.46, "RPBE": -0.47}, "agreement": "The methods agree on the sign. In r²SCAN, PBEsol and RPBE the boundary binds the guest. They span 0.06 eV, or 12% of the largest."}, "cohesion": {"method": "The cell is parted at the weakest cut that was found for the clean boundary (others may be as weak) by 13 Å of vacuum, with a dipole correction, and relaxed. The change in the work of separation is the guest's energy on the faces less that in its lowest form at the boundary (Rice and Wang's measure), so a positive one strengthens it and a negative one embrittles it. This is ideal brittle parting, with no plasticity, and it matters only as far as the guest gathers there. r²SCAN relaxed 3 of the potential's forms on the faces.", "lab_check": "Too few measurements could be compared to pass or fail our changes to cohesion in conducting compounds. r²SCAN had the right sign for 0 of 2 guests that mechanical tests find to strengthen NiAl's boundaries, or for 2 of 2 with the guest left where the cut finds it. No other compound was checked.", "with_the_guest_in_its_lowest_form_on_or_just_under_either_face": {"form": "in place of Al, 0.2 Å beneath the outermost plane of a face that ends in Al", "r²SCAN": {"site_without_the_guest": {"neighbours": "4 Al at a mean 2.77 Å and 2 Sc at a mean 2.89 Å"}, "guest_to_neighbours_A": {"Al": [2.63, 2.64, 2.64, 2.65], "Sc": [2.77, 2.77]}, "largest_move_of_the_host_A": 0.08, "guest_Bader_charge_e": -1.99, "change_in_work_function_eV": -0.05, "segregation_energy_eV": -0.8}, "change_in_work_of_separation_eV_per_guest": {"r²SCAN": -0.28, "PBEsol": -0.18, "RPBE": -0.24}, "at_this_coverage": {"r²SCAN": {"J_m2": -0.04, "percent_of_the_clean_work": -1.8}}, "agreement": "The methods agree on the sign. In r²SCAN, PBEsol and RPBE it lowers the work of separation of the boundary. They span 0.10 eV, or 36% of the largest."}, "with_the_guest_left_where_that_cut_finds_it": {"form": "in place of Al, 1.8 Å beneath the outermost plane of a face that ends in Al, though open to the vacuum", "r²SCAN": {"site_without_the_guest": {"neighbours": "5 Al at a mean 2.89 Å and 4 Sc at a mean 2.92 Å"}, "guest_to_neighbours_A": {"Sc": [2.8, 2.8, 2.83, 2.83], "Al": [2.84, 2.84, 2.85, 2.91, 3.03]}, "largest_move_of_the_host_A": 0.15, "guest_Bader_charge_e": -1.63, "change_in_work_function_eV": 0.01, "segregation_energy_eV": -0.55}, "change_in_work_of_separation_eV_per_guest": {"r²SCAN": -0.02, "PBEsol": 0.0, "RPBE": -0.02}, "at_this_coverage": {"r²SCAN": {"J_m2": 0.0, "percent_of_the_clean_work": -0.1}}, "agreement": "In r²SCAN, PBEsol and RPBE the value is within 0.05 eV of zero."}}, "structure": {"about": "The lowest form at the boundary, relaxed in r²SCAN, in Å, from the guest outwards. The boundary is normal to z.", "cell": [[12.26, 0.0, 0.0], [0.0, 9.138, 0.0], [0.0, 0.0, 26.415]], "atoms": "Si 0.00 0.00 0.00; Al 0.00 0.88 2.38; Al 0.00 -2.60 -0.59; Al -2.03 -0.82 -1.55; Al 2.03 -0.82 -1.55; Al 0.00 1.03 -2.51; Sc -1.99 1.92 -0.61; Sc 1.99 1.91 -0.61; Sc -2.01 -1.44 1.39; Sc 2.01 -1.44 1.40; Al 0.00 3.08 1.06; Al 0.00 -1.71 -3.36; Al 0.00 -1.56 3.56; Al 4.09 0.05 0.03; Al -4.09 0.05 0.03; Al 0.00 3.77 -1.58; Al 0.00 -3.64 2.07; Al -2.03 0.16 4.19; Al 2.04 0.16 4.19; Sc -2.04 0.12 -4.30; Sc -2.04 -3.54 -2.45; Sc 2.04 0.12 -4.30; Sc 2.04 -3.54 -2.45; Sc -2.04 3.06 3.17; Sc 2.05 3.06 3.17; Al -4.08 0.89 2.49; Al -2.04 -4.40 0.37; Al 4.09 0.89 2.49; Al 2.05 -4.40 0.37; Al -2.04 2.86 -3.39; Al -4.08 -2.62 -0.57; Al 2.04 2.86 -3.39; Al 4.08 -2.62 -0.57; Al -4.07 1.06 -2.51; Al 4.08 1.06 -2.51; Al -4.08 2.99 1.03; Al 4.08 2.99 1.03; Al 0.00 1.96 5.13; Al -4.08 -1.71 -3.36; Al 4.09 -1.71 -3.35; Al 0.00 1.95 -5.26; Al -4.08 -1.57 3.54; Al 4.08 -1.57 3.54; Al -4.07 3.77 -1.58; Al 4.08 3.77 -1.58; Al 4.07 -3.67 2.08; Al -4.08 -3.68 2.08; Al 0.00 -0.81 -6.10; Al -2.04 -2.62 -5.21; Al 2.05 -2.62 -5.21; Al 0.00 -4.45 -4.30; Sc -2.04 -2.60 5.25; Sc 2.05 -2.61 5.25; Al 0.00 -0.78 6.17; Al -6.13 -0.81 -1.54; Al 0.00 -4.51 4.53; Sc -6.13 -1.50 1.41; Sc -6.13 1.96 -0.66; Al -4.08 1.96 5.14; Al 4.09 1.96 5.14; Al -4.08 1.96 -5.26; Al 4.09 1.96 -5.26; Al -4.08 -0.81 -6.10; Sc -2.04 1.03 7.02; Sc 2.05 1.03 7.02; Al 4.09 -0.81 -6.10; Al -4.08 -4.45 -4.30; Al 4.09 -4.45 -4.30; Al -4.08 -0.78 6.16; Al -6.13 0.15 4.20; Al 4.09 -0.78 6.16; Al -2.04 1.06 -7.08; Al 2.05 1.06 -7.08; Al -2.04 3.76 6.11; Al 2.04 3.76 6.11; Sc -6.13 0.13 -4.31; Sc -6.13 -3.55 -2.45; Sc -2.04 3.79 -6.16; Sc 2.04 3.79 -6.16; Sc -6.13 3.08 3.16; Al -6.13 -4.42 0.37; Al -6.13 2.86 -3.40; Al -4.08 -4.51 4.54; Al 4.09 -4.51 4.54; Al 0.00 -3.53 -7.03; Al 0.00 -3.51 7.09; Sc -2.04 -1.71 -7.94; Sc 2.05 -1.71 -7.94; Al -2.04 -1.70 7.99; Al 2.05 -1.70 7.99; Al 0.00 2.87 7.93; Al -6.13 -2.62 -5.20; Sc -6.13 -2.60 5.24; Al 0.00 2.87 -8.05; Al 0.01 0.19 -8.66; Al -4.09 -3.53 -7.03; Al 4.09 -3.53 -7.03; Al 0.00 0.13 8.89; Al -4.08 -3.51 7.09; Al 4.09 -3.51 7.09; Al -4.08 2.87 7.93; Al 4.09 2.87 7.93; Sc -6.13 1.03 7.02; Al -6.13 1.06 -7.08; Al -6.13 3.77 6.11; Al -4.08 2.87 -8.05; Al 4.09 2.87 -8.05; Sc -6.13 3.79 -6.16; Al -4.08 0.19 -8.66; Al 4.09 0.19 -8.66; Al -4.08 0.13 8.88; Al 4.09 0.13 8.88; Al 0.00 -2.71 -9.65; Sc -2.04 -4.44 8.89; Sc 2.05 -4.44 8.89; Sc -6.13 -1.71 -7.94; Al 0.00 -2.61 9.84; Al -2.04 1.96 9.78; Al 2.05 1.96 9.78; Al -6.13 -1.70 7.99; Al -2.04 -4.46 -8.99; Al 2.05 -4.46 -8.99; Sc -2.04 1.75 -10.05; Sc 2.05 1.75 -10.05; Al -4.08 -2.71 -9.65; Al 4.09 -2.71 -9.65; Sc -2.04 -0.77 10.75; Sc 2.05 -0.77 10.75; Al -4.08 -2.61 9.84; Al 4.09 -2.61 9.84; Al 0.00 -0.62 -11.13; Al 0.00 3.77 10.68; Al 0.00 3.94 -10.70; Al 0.00 1.04 11.61; Sc -6.13 -4.44 8.89; Al -6.13 1.96 9.78; Al -6.13 -4.46 -8.99; Al -4.08 -0.62 -11.13; Al 4.09 -0.62 -11.13; Sc -6.13 1.75 -10.05; Al -4.08 3.77 10.68; Al 4.09 3.77 10.68; Al -4.08 3.94 -10.70; Al 4.09 3.94 -10.70; Sc -2.04 -2.82 -11.79; Sc 2.05 -2.82 -11.79; Al 0.00 1.85 -12.18; Al -2.04 -3.50 11.67; Al 2.05 -3.50 11.67; Al -4.09 1.04 11.61; Al 4.09 1.04 11.61; Sc -6.13 -0.77 10.75; Al 0.00 -1.70 12.63; Al -4.08 1.85 -12.18; Al 4.09 1.85 -12.18; Sc -2.04 2.86 12.52; Sc 2.05 2.86 12.52; Al -2.04 0.11 -12.84; Al 2.05 0.11 -12.84; Al -4.09 -1.70 12.63; Al 4.09 -1.70 12.63; Sc -6.13 -2.82 -11.79; Al -6.13 -3.50 11.67; Al 0.00 -4.38 -13.17; Sc -6.13 2.86 12.52; Al -6.13 0.11 -12.84; Al -4.08 -4.38 -13.17; Al 4.09 -4.38 -13.17"}, "run_times": ["relaxations with the learned potential PET-MAD, which propose the guest's sites, 3 runs (108 to 168 atoms): 61 to 371 s each on 16 vCPUs (AMD EPYC).", "r²SCAN relaxation, 15 runs (108 to 168 atoms): 29 to 201 s each on 8 vCPUs (AMD EPYC).", "r²SCAN single point, with a search for lower electronic states, in the DFT code, 2 runs (108 atoms): 216 to 222 s each on 8 vCPUs (AMD EPYC).", "PBEsol stresses of the perfect crystal, for its lattice, in the DFT code (4 atoms): 5 s on 16 vCPUs (AMD EPYC).", "PBEsol single point, with a search for lower electronic states, in the DFT code, 2 runs (108 atoms): 82 to 84 s each on 8 vCPUs (AMD EPYC).", "RPBE stresses of the perfect crystal, for its lattice, in the DFT code (4 atoms): 5 s on 16 vCPUs (AMD EPYC).", "RPBE single point, with a search for lower electronic states, in the DFT code, 2 runs (108 atoms): 65 to 97 s each on 8 vCPUs (AMD EPYC).", "r²SCAN single point, with a search for lower electronic states, in the DFT code, 4 runs (168 atoms): 23 to 30 s each on one H200.", "r²SCAN single point, with a search for lower electronic states, in the DFT code, 6 runs (168 atoms): 389 to 449 s each on 16 vCPUs (AMD EPYC).", "PBEsol single point, with a search for lower electronic states, in the DFT code, 4 runs (168 atoms): 18 to 22 s each on one H200.", "RPBE single point, with a search for lower electronic states, in the DFT code, 4 runs (168 atoms): 16 to 26 s each on one H200.", "RPBE single point, with a search for lower electronic states, in the DFT code (168 atoms): 19 s on one H100.", "PBEsol single point, with a search for lower electronic states, in the DFT code (168 atoms): 24 s on one H100."]}